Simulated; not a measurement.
{"formula": "Sr3In8Sn3", "space_group": "Immm", "property": "orbital make-up of the electronic states", "method": {"name": "r²SCAN, with Löwdin's projections of the states", "program": "our DFT code", "known_error": "In our tests on 61 crystals, our DFT code and VASP agreed within 0.05 eV on a centre and 1 point on a share nine times in ten, but another choice of orbitals often changes a share by 10 to 60% of itself, and typically moves a centre by 0.1 eV, or by 0.3 for an early metal's d and 0.7 for a metal's p."}, "notes": ["Our DFT code projects the states on free atoms' orbitals, made orthogonal by Löwdin's method, and our own script averages over energy, so counts and shares are approximate.", "A shell's centre is the mean energy of the middle 80% of its filled states, over all its element's atoms, and its marks are the means around their 10% and 90% points. Its count includes its share of the bonds, so a formally empty shell has one too.", "Energies are from the Fermi level, and states are counted down to −17 eV. A shell may have gaps between its marks, so its centre is a mean and needn't be a level. Weight in a distant band can pull a mark far out, and the centre too.", "Densities of states are of both spins, and are converged to about 5%, except beside narrow peaks and in dips. Those at the Fermi level are averaged over about 0.1 eV, so beside a steep edge they take in its tail.", "The rest of the states lies in shells that aren't named, such as most elements' outer s, or in no orbital, as between the atoms. Most metals' empty p shells aren't projected on, so their neighbours' counts and shares take in part of that weight.", "The empty d shell of Sr is projected on for the shares, and not for the counts.", "The d shell of Sr is wide enough to take in part of the neighbours' states, so its weight at the Fermi level can be too high.", "These states are calculated without spin–orbit coupling, which would split In 5p and Sn 5p.", "The remaining notes are on the crystal's structure and ground state.", "r²SCAN puts grey tin, the reference for Sn, about 0.1 eV per atom too far below white tin, the metal (against the real difference in Mehl et al., arXiv:2010.07168). So a metal's formation energy can be about 0.1 eV too high for each Sn atom, as our fit to measured intermetallics also finds, with a wide scatter. That changes its energy above the hull only where elemental Sn is a competing phase."], "structure": {"cell": {"a": 4.951, "b": 11.345, "c": 14.449}, "sites": [["Sr", "2a", 0, 0, 0], ["Sr", "4i", 0, 0, 0.3164], ["In", "8l", 0, 0.2715, 0.1482], ["In", "8l", 0, 0.3744, 0.3383], ["Sn", "2d", 0.5, 0, 0.5], ["Sn", "4h", 0, 0.207, 0.5]], "relaxed_in": "r²SCAN", "starting_structure": "a calculated one from the Alexandria database"}, "values": {"filled_shells": {"In 5s": {"electrons_per_atom": 1.2, "centre_eV": -5.65, "lower_mark_eV": -8.8, "upper_mark_eV": -1.8}, "In 5p": {"electrons_per_atom": 2.2, "centre_eV": -3.04, "lower_mark_eV": -7.5, "upper_mark_eV": -0.6}, "Sn 5s": {"electrons_per_atom": 1.6, "centre_eV": -6.78, "lower_mark_eV": -9.5, "upper_mark_eV": -1.7}, "Sn 5p": {"electrons_per_atom": 2.6, "centre_eV": -2.92, "lower_mark_eV": -6.9, "upper_mark_eV": -0.7}}, "states_at_the_fermi_level_per_eV_per_atom": 0.34, "mean_states_per_eV_per_atom_in_ranges_from_the_fermi_level": {"−1.5 to 0 eV": 0.41, "−0.3 to 0 eV": 0.36, "0 to 0.3 eV": 0.32, "0 to 1.5 eV": 0.47}, "shares_at_the_fermi_level_percent": {"In 5p": 44, "Sn 5p": 20, "Sr 4d": 17, "In 5s": 10, "Sn 5s": 5, "the rest": 4}, "states_at_the_fermi_level_per_eV_per_atom_of_its_element": {"Sr 4d": 0.27, "In 5s": 0.061, "In 5p": 0.26, "Sn 5s": 0.078, "Sn 5p": 0.32}}, "ground_state": {"method": "r²SCAN", "program": "our DFT code", "energy_above_hull_meV_per_atom": 42, "magnetic_order": "none"}, "notes_on_the_results": {"notes": ["Within 1.5 eV of the Fermi level the density of states, per eV and atom and averaged over about 0.1 eV, is highest (0.60) at +1.25 eV. Within 1.5 eV of the Fermi level it is lowest (0.31) at +0.10 eV."]}, "run_times": {"this_property": ["Our DFT code, r²SCAN single point with density of states, 2 runs (14 atoms, 8×8×8 k-mesh, 15×15×15 k-mesh for the density of states): 2.3 to 2.4 min each on 16 vCPUs (AMD EPYC).", "Of these, the runs added for the analysis of the shells (methods run: r²SCAN) used 37 vCPU-minutes.", "Of these, the runs added for the analysis of the Fermi level (methods run: r²SCAN) used 38 vCPU-minutes.", "A calculation may also rest on runs that weren't added for it."]}}